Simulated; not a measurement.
{"formula": "Cu2Cr3TiSe8", "space_group": "R-3m", "property": "magnetocrystalline anisotropy and orbital moments", "method": {"name": "r²SCAN with spin–orbit coupling, in the projected form, by second variation, summed by tetrahedra, without the spins' canting", "program": "dft", "known_error": "On 20 ferromagnetic metals in our tests, given their measured structures and orders, it had the measured easy direction for 16 and the anisotropy constant within a factor of two for 10, but another order can reverse its sign. r²SCAN has no unique form for spins that can tilt. On 60 random magnets with small cells, in the DFT code but with smearing, older PAW data and coarser k-meshes, the spin–orbit part in its multicollinear form, which we trust less, differed from the projected form's by a median of 21%, and had the other sign for 6."}, "notes": ["These values belong to the calculated collinear order, which may well not be the real one, and another order would have others.", "The anisotropy is for 0 K, and includes the dipolar energy. We haven't tested the orbital moments against measurements.", "An element's sites are numbered as they come in the structure.", "The remaining notes are on the crystal's structure and ground state.", "Without a U, r²SCAN can turn an insulating sulfide or selenide with moments into a metal, as r²SCAN did GaV₄S₈ in our tests, though most such metals had no gap in HSE06 either.", "r²SCAN can give a metal moments that are too large, or that the real one lacks, and can choose the wrong order."], "caution": "Some of these results are doubtful; see the notes after them.", "values": {"anisotropy_constant_MJ_per_m3": 0.052, "anisotropy_energy_meV_per_magnetic_atom": 0.031, "easy_axis": "c", "direction_is_clear_of_the_k_point_error": false, "spin_magnetisation_T": 0.35, "orbital_moments_μB": {"spins along c": {"Cu": 0.005, "Cr": -0.001, "Se1": 0.008, "Se2": 0.005}, "spins along a": {"Cu": 0.006, "Cr": -0.004, "Se1": 0.006, "Se2": 0.005}}}, "structure": {"cell": {"a": 7.433, "c": 17.768}, "sites": [["Cu", "6c", 0, 0, 0.3753], ["Cr", "9d", 0.5, 0, 0.5], ["Ti", "3a", 0, 0, 0], ["Se", "6c", 0, 0, 0.2422], ["Se", "18h", 0.1591, 0.8409, 0.0862]], "relaxed_in": "r²SCAN", "starting_structure": "a calculated one from the Materials Project"}, "ground_state": {"method": "r²SCAN", "program": "dft", "energy_above_hull_meV_per_atom": 2, "magnetic_order": "ferromagnetic", "kind_of_order_is_decided_in_this_method": false}, "notes_on_the_results": {"notes": ["Spin–orbit coupling is added to the collinear state by second variation. In r²SCAN the spin moments within atomic spheres are Cu −0.08, Cr 2.88, Ti 0.06, Se1 −0.11, Se2 −0.08 μB.", "The easy axis comes out as c. Spins at right angles to it, along a, cost 0.031 meV per magnetic atom more, so K = 0.052 MJ/m³, to within about 0.083 from the k-points and how they are summed. K is too near its error, so which direction is easier isn't settled.", "In meV per magnetic atom, the energy along a less that along c is made of +0.062 from spin–orbit coupling in second variation with smearing, −0.007 from removing the smearing and −0.024 from the dipolar fields between the atoms (without a sample's shape). Half the change in each element's spin–orbit energy is Cu −0.009, Cr −0.009, Ti −0.004, Se +0.085. That splits what two elements cause together equally between them, and would add up to the first part if second order were exact.", "Orbital moments are means over a site's atoms, projected on orthogonalised (Löwdin) atomic orbitals, in second variation, and positive where parallel to the atom's spin.", "The anisotropy field 2|K|/M would be 0.375 T and the hardness 0.73, but no field, magnetic hardness or energy product is given as a value, since K's sign isn't settled.", "The dipolar part is summed over the spin density of the run without spin–orbit coupling. It leaves out each atom's field on itself, taking an atom to be all the points that lie nearest to it. With touching spheres as the atoms, it would be −0.023 meV per magnetic atom, in place of −0.024.", "In its projected form, r²SCAN sees the spin density only along the direction that is being tested, so a tilt of the spins away from that direction has no exchange field. Symmetry lets the spins cant when they lie along some of these directions. The projected form leaves out the energy of that canting, which can exceed the whole anisotropy, and reverse its sign.", "The finest k-mesh has 3,375 points. The directions' energies are summed on it by tetrahedra, which have no smearing but converge more slowly with the k-mesh. The density, the spin and orbital moments and the elements' shares have a Gaussian smearing of 0.1 eV. The PAW data and the cutoff, of 528 eV, are the defaults of the DFT code.", "The remaining notes are on the crystal's structure and ground state.", "The magnetic order is undecided, since the lowest states are too close to rank with confidence."]}, "run_times": {"this_property": ["r²SCAN single point (14 atoms, 5×5×5 k-mesh, spin-polarised): 42 s on 4 vCPUs (Intel Xeon).", "NumPy and SciPy, dipolar sum over the spin density: 17 s on 4 vCPUs (Intel Xeon).", "r²SCAN single point with force-theorem magnetic anisotropy, continued from the converged state, 2 runs (14 atoms, 5×5×5 k-mesh, spin-polarised): 5.4 min (10×10×10 k-mesh for the non-self-consistent bands) and 11 min (15×15×15 k-mesh for the non-self-consistent bands) on 4 vCPUs (Intel Xeon).", "Together these used 70 vCPU-minutes."]}}